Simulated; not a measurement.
{"formula": "WBe22", "space_group": "Fd-3m", "property": "Bader charges", "method": {"name": "r²SCAN, with Bader's analysis of the density", "program": "our DFT code", "known_error": "In our tests on over 100 crystals, our DFT code's and VASP's mean charges of an element differed by 0.01 e in the median, and by about 0.3 e at most, in perchlorates, where our DFT code's match a calculation with all the electrons."}, "notes": ["A Bader charge is not an oxidation state: in a salt it's usually smaller, and in an alloy it also counts how the atoms share the space.", "Our own script averages the atoms' charges, and gives any maximum of the density on a bond between two like atoms of a non-metal or metalloid to those atoms.", "Electrons between the atoms, as in an electride, count as an atom's unless the density has a maximum there.", "The values leave out spin–orbit coupling."], "caution": "Some of these results are doubtful; see the notes after them.", "values": {"mean_charges_e": {"W": -10.41, "Be": null}, "mean_basin_volumes_Å3": {"W": 57.4, "Be": 3.8}, "electrons_outside_the_atoms_per_formula_unit": null}, "structure": {"origin_choice": 2, "cell": {"a": 11.554}, "sites": [["W", "8a", 0.125, 0.125, 0.125], ["Be", "16c", 0, 0, 0], ["Be", "16d", 0.5, 0.5, 0.5], ["Be", "48f", 0.4904, 0.125, 0.125], ["Be", "96g", 0.0598, 0.0598, 0.3238]], "relaxed_in": "r²SCAN", "starting_structure": "a calculated one from the Materials Project"}, "ground_state": {"method": "r²SCAN", "program": "our DFT code", "energy_above_hull_meV_per_atom": 19, "magnetic_order": "none"}, "notes_on_the_results": {"notes": ["The density has maxima away from the nuclei, whose 14.09 electrons per formula unit belong to no atom.", "Some are so faint that a small change of the density could remove them. Be has +1.11 e with them and about +0.47 without, so its charge is not settled.", "The basins leave out 27% of the cell, where the density is under 0.001 electrons per bohr³ or belongs to no atom."]}, "run_times": {"this_property": ["Our DFT code, r²SCAN single point with Bader charges (46 atoms, 6×6×6 k-mesh): 3.0 min on 16 vCPUs (AMD EPYC)."]}}